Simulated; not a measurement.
{"formula": "FeCoPd3", "space_group": "P2_1/m", "property": "orbital make-up of the electronic states", "method": {"name": "r²SCAN, with Löwdin's projections of the states", "program": "our DFT code", "known_error": "In our tests on 61 crystals, our DFT code and VASP agreed within 0.05 eV on a centre and 1 point on a share nine times in ten, but another choice of orbitals often changes a share by 10 to 60% of itself, and typically moves a centre by 0.1 eV, or by 0.3 for an early metal's d and 0.7 for a metal's p."}, "notes": ["Our DFT code projects the states on free atoms' orbitals, made orthogonal by Löwdin's method, and our own script averages over energy, so counts and shares are approximate.", "A shell's centre is the mean energy of the middle 80% of its filled states, over all its element's atoms, and its marks are the means around their 10% and 90% points. Its count includes its share of the bonds, so a formally empty shell has one too.", "Energies are from the Fermi level, and states are counted down to −12 eV. A shell may have gaps between its marks, so its centre is a mean and needn't be a level. Weight in a distant band can pull a mark far out, and the centre too.", "Densities of states are of both spins, and are converged to about 5%, except beside narrow peaks and in dips. Those at the Fermi level are averaged over about 0.1 eV, so beside a steep edge they take in its tail.", "The rest of the states lies in shells that aren't named, such as most elements' outer s, or in no orbital, as between the atoms. Most metals' empty p shells aren't projected on, so their neighbours' counts and shares take in part of that weight.", "The remaining notes are on the crystal's structure and ground state.", "r²SCAN puts the magnetic metals Cr, Fe and Co too low in energy beside many of their compounds, so one that has been made can seem unstable, most of all where that element is among its competing phases.", "r²SCAN can give a metal moments that are too large, or that the real one lacks, and can choose the wrong order."], "structure": {"cell": {"a": 4.657, "b": 4.366, "c": 7.144, "beta": 108.83}, "sites": [["Fe", "2e", 0.2254, 0.25, 0.2962], ["Co", "2e", 0.613, 0.25, 0.0956], ["Pd", "2e", 0.0435, 0.25, 0.9049], ["Pd", "2e", 0.445, 0.25, 0.709], ["Pd", "2e", 0.8242, 0.25, 0.4894]], "relaxed_in": "r²SCAN", "starting_structure": "a calculated one from the Alexandria database"}, "values": {"filled_shells": {"Fe 3d": {"electrons_per_atom": 6.4, "centre_eV": -3.65, "lower_mark_eV": -5.4, "upper_mark_eV": -1.0}, "Co 3d": {"electrons_per_atom": 7.7, "centre_eV": -2.6, "lower_mark_eV": -4.8, "upper_mark_eV": -0.7}, "Pd 4d": {"electrons_per_atom": 9.3, "centre_eV": -3.23, "lower_mark_eV": -5.3, "upper_mark_eV": -1.2}}, "states_at_the_fermi_level_per_eV_per_atom": 0.6, "mean_states_per_eV_per_atom_in_ranges_from_the_fermi_level": {"−1.5 to 0 eV": 1.09, "−0.3 to 0 eV": 0.62, "0 to 0.3 eV": 0.64, "0 to 1.5 eV": 0.93}, "shares_at_the_fermi_level_percent": {"Pd 4d": 30, "Co 3d": 29, "Fe 3d": 20, "the rest": 22}, "states_at_the_fermi_level_per_eV_per_atom_of_its_element": {"Fe 3d": 0.59, "Co 3d": 0.87, "Pd 4d": 0.3}}, "ground_state": {"method": "r²SCAN", "program": "our DFT code", "energy_above_hull_meV_per_atom": 62, "magnetic_order": "ferromagnetic"}, "notes_on_the_results": {"notes": ["Within 1.5 eV of the Fermi level the density of states, per eV and atom and averaged over about 0.1 eV, is highest (1.87) at the lower end of that range. Within 1.5 eV of the Fermi level it is lowest (0.59) at −0.30 eV."]}, "run_times": {"this_property": ["Our DFT code, r²SCAN single point with density of states (10 atoms, 384 k-points, 2,250-point k-mesh for the density of states, spin-polarised): 2.1 min on 16 vCPUs (AMD EPYC)."]}}